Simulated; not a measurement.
{"formula": "ThPoSe", "space_group": "Pnma", "property": "orbital make-up of the electronic states", "method": {"name": "r²SCAN+rVV10, with Löwdin's projections of the states", "program": "our DFT code", "known_error": "In our tests on 61 crystals, our DFT code and VASP agreed within 0.05 eV on a centre and 1 point on a share nine times in ten, but another choice of orbitals often changes a share by 10 to 60% of itself, and typically moves a centre by 0.1 eV, or by 0.3 for an early metal's d and 0.7 for a metal's p."}, "notes": ["Our DFT code projects the states on free atoms' orbitals, made orthogonal by Löwdin's method, and our own script averages over energy, so counts and shares are approximate.", "A shell's centre is the mean energy of the middle 80% of its filled states, over all its element's atoms, and its marks are the means around their 10% and 90% points. Its count includes its share of the bonds, so a formally empty shell has one too.", "Energies are from the valence-band top, and states are counted down to −12 eV, or −17 for Th 6d, Po 6p and Se 4p. A shell may have gaps between its marks, so its centre is a mean and needn't be a level. Weight in a distant band can pull a mark far out, and the centre too.", "The shares of the highest filled and the lowest empty state are means over any states that are degenerate with them. Those within 0.3 eV can differ, since a flatter band nearby can outweigh that state.", "In reality the 5f states of Th are much changed by spin–orbit coupling and by correlation, which are left out, so their figures are only a rough guide.", "The rest of the states lies in shells that aren't named, such as most elements' outer s, or in no orbital, as between the atoms. Most metals' empty p shells aren't projected on, so their neighbours' counts and shares take in part of that weight.", "The d shell of Th is wide enough to take in part of the neighbours' states, so its weight in the filled states can be too high.", "The f shell of Th is empty in the free atom, so its count is mixed in from other states, and its weight in the filled states depends much on the projection.", "r²SCAN puts the empty f levels of Th too low, so their share of the lowest empty states can be too high.", "The remaining notes are on the crystal's structure and ground state.", "Nearly all the compounds of Po from which the hull is built are copies of like elements' compounds, so a missing competing phase is likelier than usual.", "Without spin–orbit coupling, the gap in r²SCAN+rVV10 of a compound of Pb, Bi or Po can be far wider than the real one, as it is in PbTe and Bi₂Te₃.", "With spin–orbit coupling a gap in r²SCAN+rVV10 is usually too narrow, so it needn't be nearer the real one than the gap without."], "values": {"filled_shells": {"Th 6d": {"electrons_per_atom": 2.4, "centre_eV": null, "lower_mark_eV": null, "upper_mark_eV": -1.6}, "Th 5f": {"electrons_per_atom": 0.6, "centre_eV": -2.15, "lower_mark_eV": -4.0, "upper_mark_eV": -0.9}, "Po 6p": {"electrons_per_atom": 4.3, "centre_eV": -2.63, "lower_mark_eV": -4.8, "upper_mark_eV": -1.0}, "Se 4p": {"electrons_per_atom": 4.4, "centre_eV": -3.51, "lower_mark_eV": -5.0, "upper_mark_eV": -1.5}}, "shares_within_0.3_eV_of_the_valence_band_top_percent": {"Po 6p": 63, "Se 4p": 22, "Th 5f": 6, "Th 6d": 5, "the rest": 4}, "shares_within_0.3_eV_of_the_conduction_band_bottom_percent": {"Th 6d": 56, "Th 5f": 26, "Po 6p": 5, "Se 4p": 2, "the rest": 11}, "shares_of_the_highest_filled_state_percent": {"Po 6p": 69, "Se 4p": 20, "Th 6d": 7, "Th 5f": 1, "the rest": 3}, "shares_of_the_lowest_empty_state_percent": {"Th 6d": 52, "Th 5f": 19, "Po 6p": 12, "Se 4p": 6, "the rest": 11}}, "structure": {"cell": {"a": 8.134, "b": 4.593, "c": 9.37}, "sites": [["Th", "4c", 0.2157, 0.25, 0.1258], ["Po", "4c", 0.4704, 0.25, 0.839], ["Se", "4c", 0.3542, 0.25, 0.4311]], "relaxed_in": "r²SCAN+rVV10", "starting_structure": "a guess, made by putting other elements into another crystal's structure, with its cell estimated from like compounds, by learned potentials and a fit to DFT's volumes"}, "ground_state": {"method": "r²SCAN+rVV10", "program": "our DFT code", "energy_above_hull_meV_per_atom": 0, "magnetic_order": "none"}, "notes_on_the_results": {"notes": ["Part of Th 6d lies far down, among the s bands, which pull its lower mark down to −11.3 eV, and can pull its centre too, which comes out at −3.97 eV, so neither is given as a value.", "These states are calculated without spin–orbit coupling, which would split Po 6p, Se 4p, Th 5f and Th 6d, and could mix or swap the make-up of the band edges.", "The remaining notes are on the crystal's structure and ground state.", "Spin–orbit coupling takes the ground state's density of states at the Fermi level from 0.00 to 0.06 per eV per atom."]}, "run_times": {"this_property": ["Our DFT code, r²SCAN+rVV10 single point with density of states (12 atoms, 84 k-points, 504-point k-mesh for the density of states): 45 s on 16 vCPUs (Intel Xeon)."]}}